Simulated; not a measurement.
{"formula": "Sr6P3O2", "space_group": "I4/mmm", "property": "electric field gradients and quadrupole couplings", "method": {"name": "r²SCAN+rVV10", "program": "dft", "known_error": "In our tests on 74 crystals, 83 quadrupole couplings of various elements lay typically 10% from the measured ones, and within 25% four times in five, though small ones can be far off."}, "notes": ["The gradients are for atoms at rest. Vzz is the tensor's principal value of largest size. A coupling is the size of eQVzz/h, for the isotope's tabulated quadrupole moment Q (Stone, IAEA, INDC(NDS)-0833, 2021). A site's number counts its element's sites in the structure's order."], "structure": {"cell": {"a": 4.835, "c": 24.2}, "sites": [["Sr", "4e", 0, 0, 0.3006], ["Sr", "8g", 0, 0.5, 0.0826], ["P", "2a", 0, 0, 0], ["P", "4e", 0, 0, 0.1728], ["O", "4e", 0, 0, 0.3988]], "relaxed_in": "r²SCAN+rVV10", "starting_structure": "a calculated one from the Alexandria database"}, "values": {"sites": {"Sr1": {"Vzz_1e21_V_per_m2": -12.5, "asymmetry": 0.0, "isotope": "87Sr", "quadrupole_coupling_size_MHz": 92.3, "highest_NQR_line_MHz": 15.4}, "Sr2": {"Vzz_1e21_V_per_m2": -10.2, "asymmetry": 0.1, "isotope": "87Sr", "quadrupole_coupling_size_MHz": 75.4, "highest_NQR_line_MHz": 12.6}, "P1": {"Vzz_1e21_V_per_m2": 3.44, "asymmetry": 0.0}, "P2": {"Vzz_1e21_V_per_m2": 0.36, "asymmetry": 0.0}, "O": {"Vzz_1e21_V_per_m2": 0.56, "asymmetry": 0.0, "Vzz_axis": "along c (towards a neighbouring Sr)", "isotope": "17O", "quadrupole_coupling_size_MHz": 0.348, "highest_NQR_line_MHz": 0.104}}}, "ground_state": {"method": "r²SCAN+rVV10", "program": "dft", "energy_above_hull_meV_per_atom": 92, "magnetic_order": "none"}, "notes_on_the_results": {"notes": ["By Löwdin's projections, O's p orbital along the axis of Vzz holds 1.66 electrons, and the two across it 1.67 each on average. These counts move charge from anions to cations, so they compare only between sites with like neighbours, and to about 0.03 electron. In our tests an imbalance of under 0.2 electron followed the gradient poorly.", "At Sr1, Sr2, P1 and P2, a coarser mesh of k-points may change the gradient by up to a quarter, or by 0.04 × 10²¹ V/m² where it is small."]}, "run_times": {"this_property": ["r²SCAN+rVV10 single point with electric field gradients (11 atoms, 675 k-points): 7 s on 16 vCPUs (Intel Xeon).", "r²SCAN+rVV10 single point with electric field gradients (11 atoms, 324 k-points): 36 s on 4 vCPUs (Intel Xeon).", "r²SCAN+rVV10 single point (11 atoms, 324 k-points): 54 s on 4 vCPUs (Intel Xeon).", "Together these used 7.9 vCPU-minutes."]}}